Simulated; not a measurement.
{"series": "A molecule breaks one of a surface atom's bonds (the etchant: HCl; the proton's relay: none; the surface: Si(110), with one H on each top Si atom; the site: 1; the bond: to *SiH (a chain bond); the atom's bonds to the solid: 3)", "what_changes": "the atom's end groups", "about": "These values are gathered from the members' own records, and the series may have further members that aren't given here. A pair of members is compared in the methods that have both. The methods disagree on it if two put it in opposite orders, each by more than any stated margin, and it's otherwise too close to tell if one is within that margin. Signs are counted likewise. A percentage is null where the mean size is within the margin. Agreement between methods doesn't show that they're right.", "quantities": [{"quantity": "the barrier from the lowest earlier minimum on the surface to the saddle, in eV", "methods_and_checks": [{"for": ["(CH₃)", "(NH₂)", "(OCH₃)", "Cl", "F", "H"], "about": "Plane-wave PAW DFT on slabs in VASP 6.6.1, with no zero-point terms. A learned potential proposed the structures, r²SCAN+rVV10 converged them, and any other method is a single point on those. Where 17 saddles from the same search were set against experiments, mostly for small molecules on silicon and metals, r²SCAN+rVV10's energy from the gas was off by 0.38 eV on average (70% of their mean size), and too low in 16. Against seven measured activation energies of eliminations from silanes, halodisilanes and germanes in the gas, r²SCAN+rVV10 with zero-point terms was off by 0.18 eV on average (8%), and missed our mark on the changes between like reactions (0.28 eV off, or about 100% of their mean size). On those molecules ωB97M-V (7%) and CCSD(T) (5%) met our marks. The highest step of one atom's removal didn't predict the measured activation energies of eight whole etches of Si and SiO₂, and missed our mark. Three of those, all by halogens or their atoms, had a stage for which no path to a stable product was found, and the other five were off by 0.8 eV on average (about 80%). These checks, and any counts of repeated searches, are from calculations in our DFT code, another code. The quickest 26 of 28 steps that were searched afresh in both codes had the same sort of outcome, though in one a search found only a part of the path. Their r²SCAN+rVV10 barriers and other energies differed by a mean 0.018 eV (under 2%), and by at most 0.05 eV but for two reaction energies (0.13 and 0.28 eV), whose searches probably found different products. The other 2 weren't compared. RPBE has no dispersion term, so can put a state that dispersion binds, as it does a large adsorbed molecule, far too high. The methods' agreement is therefore also counted without it. A value “on a cluster” is a hybrid's on the slab, corrected to the named method on a cluster that is cut from it, and so isn't independent of that hybrid's."}, {"for": ["Br"], "about": "Plane-wave PAW DFT on slabs in VASP 6.6.1, with no zero-point terms. A learned potential proposed the structures, r²SCAN+rVV10 converged them, and any other method is a single point on those. Where 17 saddles from the same search were set against experiments, mostly for small molecules on silicon and metals, r²SCAN+rVV10's energy from the gas was off by 0.38 eV on average (70% of their mean size), and too low in 16. Against seven measured activation energies of eliminations from silanes, halodisilanes and germanes in the gas, r²SCAN+rVV10 with zero-point terms was off by 0.18 eV on average (8%), and missed our mark on the changes between like reactions (0.28 eV off, or about 100% of their mean size). On those molecules ωB97M-V (7%) and CCSD(T) (5%) met our marks. The highest step of one atom's removal didn't predict the measured activation energies of eight whole etches of Si and SiO₂, and missed our mark. Three of those, all by halogens or their atoms, had a stage for which no path to a stable product was found, and the other five were off by 0.8 eV on average (about 80%). These checks, and any counts of repeated searches, are from calculations in our DFT code, another code. The quickest 26 of 28 steps that were searched afresh in both codes had the same sort of outcome, though in one a search found only a part of the path. Their r²SCAN+rVV10 barriers and other energies differed by a mean 0.018 eV (under 2%), and by at most 0.05 eV but for two reaction energies (0.13 and 0.28 eV), whose searches probably found different products. The other 2 weren't compared. RPBE has no dispersion term, so can put a state that dispersion binds, as it does a large adsorbed molecule, far too high. The methods' agreement is therefore also counted without it."}], "members": [{"member": "(CH₃)", "r²SCAN+rVV10": 1.79, "CCSD(T) on a cluster": 2.04, "HSE06-D3(BJ)": 1.94, "rev-vdW-DF2": 1.7, "RPBE": 2.03, "ωB97M-V on a cluster": 1.91}, {"member": "(NH₂)", "r²SCAN+rVV10": 1.65, "CCSD(T) on a cluster": 1.81, "HSE06-D3(BJ)": 1.78, "rev-vdW-DF2": 1.57, "RPBE": 1.84, "ωB97M-V on a cluster": 1.7}, {"member": "(OCH₃)", "r²SCAN+rVV10": 1.56, "CCSD(T) on a cluster": 1.84, "HSE06-D3(BJ)": 1.7, "rev-vdW-DF2": 1.46, "RPBE": 1.69, "ωB97M-V on a cluster": 1.73}, {"member": "Br", "note": "No path was found."}, {"member": "Cl", "r²SCAN+rVV10": 2.01, "CCSD(T) on a cluster": 2.29, "HSE06-D3(BJ)": 2.15, "rev-vdW-DF2": 1.9, "RPBE": 2.24, "ωB97M-V on a cluster": 2.18}, {"member": "F", "r²SCAN+rVV10": 1.68, "CCSD(T) on a cluster": 2.05, "HSE06-D3(BJ)": 1.84, "rev-vdW-DF2": 1.6, "RPBE": 1.86, "ωB97M-V on a cluster": 1.95}, {"member": "H", "r²SCAN+rVV10": 1.79, "CCSD(T) on a cluster": 2.09, "HSE06-D3(BJ)": 1.91, "rev-vdW-DF2": 1.67, "RPBE": 1.89, "ωB97M-V on a cluster": 1.99}], "agreement": {"margin": 0.03, "all methods but CCSD(T) on a cluster and RPBE and ωB97M-V on a cluster": {"on_each_member's_sign": {"agree": 6, "disagree": 0}, "on_each_pair's_order": {"agree": 13, "disagree": 0, "too_close_to_tell": 2}}, "all methods": {"on_each_member's_sign": {"agree": 6, "disagree": 0}, "on_each_pair's_order": {"agree": 10, "disagree": 2, "too_close_to_tell": 3}}, "HSE06-D3(BJ) against r²SCAN+rVV10": {"on_each_member's_sign": {"agree": 6, "disagree": 0}, "on_each_pair's_order": {"agree": 13, "disagree": 0, "too_close_to_tell": 2}, "mean_difference": 0.14, "mean_absolute_difference_as_percent_of_the_mean_size": 8.0, "mean_absolute_difference_in_changes_between_members_as_percent_of_their_mean_size": 9.4}, "rev-vdW-DF2 against r²SCAN+rVV10": {"on_each_member's_sign": {"agree": 6, "disagree": 0}, "on_each_pair's_order": {"agree": 13, "disagree": 0, "too_close_to_tell": 2}, "mean_difference": -0.0967, "mean_absolute_difference_as_percent_of_the_mean_size": 5.5, "mean_absolute_difference_in_changes_between_members_as_percent_of_their_mean_size": 10.8}, "CCSD(T) on a cluster against r²SCAN+rVV10": {"on_each_member's_sign": {"agree": 6, "disagree": 0}, "on_each_pair's_order": {"agree": 11, "disagree": 0, "too_close_to_tell": 4}, "mean_difference": 0.273, "mean_absolute_difference_as_percent_of_the_mean_size": 15.6, "mean_absolute_difference_in_changes_between_members_as_percent_of_their_mean_size": 43.2}, "RPBE against r²SCAN+rVV10": {"on_each_member's_sign": {"agree": 6, "disagree": 0}, "on_each_pair's_order": {"agree": 12, "disagree": 0, "too_close_to_tell": 3}, "mean_difference": 0.178, "mean_absolute_difference_as_percent_of_the_mean_size": 10.2, "mean_absolute_difference_in_changes_between_members_as_percent_of_their_mean_size": 36.3}, "ωB97M-V on a cluster against r²SCAN+rVV10": {"on_each_member's_sign": {"agree": 6, "disagree": 0}, "on_each_pair's_order": {"agree": 11, "disagree": 1, "too_close_to_tell": 3}, "mean_difference": 0.163, "mean_absolute_difference_as_percent_of_the_mean_size": 9.4, "mean_absolute_difference_in_changes_between_members_as_percent_of_their_mean_size": 48.2}}}, {"quantity": "the largest rise on the whole way from the reactants to the products, any desorption included, in eV", "methods_and_checks": [{"for": ["(CH₃)", "(NH₂)", "(OCH₃)", "Cl", "F", "H"], "about": "Plane-wave PAW DFT on slabs in VASP 6.6.1, with no zero-point terms. A learned potential proposed the structures, r²SCAN+rVV10 converged them, and any other method is a single point on those. Where 17 saddles from the same search were set against experiments, mostly for small molecules on silicon and metals, r²SCAN+rVV10's energy from the gas was off by 0.38 eV on average (70% of their mean size), and too low in 16. Against seven measured activation energies of eliminations from silanes, halodisilanes and germanes in the gas, r²SCAN+rVV10 with zero-point terms was off by 0.18 eV on average (8%), and missed our mark on the changes between like reactions (0.28 eV off, or about 100% of their mean size). On those molecules ωB97M-V (7%) and CCSD(T) (5%) met our marks. The highest step of one atom's removal didn't predict the measured activation energies of eight whole etches of Si and SiO₂, and missed our mark. Three of those, all by halogens or their atoms, had a stage for which no path to a stable product was found, and the other five were off by 0.8 eV on average (about 80%). These checks, and any counts of repeated searches, are from calculations in our DFT code, another code. The quickest 26 of 28 steps that were searched afresh in both codes had the same sort of outcome, though in one a search found only a part of the path. Their r²SCAN+rVV10 barriers and other energies differed by a mean 0.018 eV (under 2%), and by at most 0.05 eV but for two reaction energies (0.13 and 0.28 eV), whose searches probably found different products. The other 2 weren't compared. RPBE has no dispersion term, so can put a state that dispersion binds, as it does a large adsorbed molecule, far too high. The methods' agreement is therefore also counted without it. A value “on a cluster” is a hybrid's on the slab, corrected to the named method on a cluster that is cut from it, and so isn't independent of that hybrid's."}, {"for": ["Br"], "about": "Plane-wave PAW DFT on slabs in VASP 6.6.1, with no zero-point terms. A learned potential proposed the structures, r²SCAN+rVV10 converged them, and any other method is a single point on those. Where 17 saddles from the same search were set against experiments, mostly for small molecules on silicon and metals, r²SCAN+rVV10's energy from the gas was off by 0.38 eV on average (70% of their mean size), and too low in 16. Against seven measured activation energies of eliminations from silanes, halodisilanes and germanes in the gas, r²SCAN+rVV10 with zero-point terms was off by 0.18 eV on average (8%), and missed our mark on the changes between like reactions (0.28 eV off, or about 100% of their mean size). On those molecules ωB97M-V (7%) and CCSD(T) (5%) met our marks. The highest step of one atom's removal didn't predict the measured activation energies of eight whole etches of Si and SiO₂, and missed our mark. Three of those, all by halogens or their atoms, had a stage for which no path to a stable product was found, and the other five were off by 0.8 eV on average (about 80%). These checks, and any counts of repeated searches, are from calculations in our DFT code, another code. The quickest 26 of 28 steps that were searched afresh in both codes had the same sort of outcome, though in one a search found only a part of the path. Their r²SCAN+rVV10 barriers and other energies differed by a mean 0.018 eV (under 2%), and by at most 0.05 eV but for two reaction energies (0.13 and 0.28 eV), whose searches probably found different products. The other 2 weren't compared. RPBE has no dispersion term, so can put a state that dispersion binds, as it does a large adsorbed molecule, far too high. The methods' agreement is therefore also counted without it."}], "members": [{"member": "(CH₃)", "r²SCAN+rVV10": 1.79, "CCSD(T) on a cluster": 2.04, "HSE06-D3(BJ)": 1.94, "rev-vdW-DF2": 1.7, "RPBE": 2.07, "ωB97M-V on a cluster": 1.91}, {"member": "(NH₂)", "r²SCAN+rVV10": 1.65, "CCSD(T) on a cluster": 1.81, "HSE06-D3(BJ)": 1.78, "rev-vdW-DF2": 1.57, "RPBE": 1.84, "ωB97M-V on a cluster": 1.7}, {"member": "(OCH₃)", "r²SCAN+rVV10": 1.56, "CCSD(T) on a cluster": 1.84, "HSE06-D3(BJ)": 1.7, "rev-vdW-DF2": 1.46, "RPBE": 1.8, "ωB97M-V on a cluster": 1.73}, {"member": "Br", "note": "No path was found."}, {"member": "Cl", "r²SCAN+rVV10": 2.01, "CCSD(T) on a cluster": 2.29, "HSE06-D3(BJ)": 2.15, "rev-vdW-DF2": 1.9, "RPBE": 2.24, "ωB97M-V on a cluster": 2.18}, {"member": "F", "r²SCAN+rVV10": 1.68, "CCSD(T) on a cluster": 2.05, "HSE06-D3(BJ)": 1.84, "rev-vdW-DF2": 1.6, "RPBE": 1.86, "ωB97M-V on a cluster": 1.95}, {"member": "H", "r²SCAN+rVV10": 1.79, "CCSD(T) on a cluster": 2.09, "HSE06-D3(BJ)": 1.91, "rev-vdW-DF2": 1.67, "RPBE": 1.93, "ωB97M-V on a cluster": 1.99}], "agreement": {"margin": 0.03, "all methods but CCSD(T) on a cluster and RPBE and ωB97M-V on a cluster": {"on_each_member's_sign": {"agree": 6, "disagree": 0}, "on_each_pair's_order": {"agree": 13, "disagree": 0, "too_close_to_tell": 2}}, "all methods": {"on_each_member's_sign": {"agree": 6, "disagree": 0}, "on_each_pair's_order": {"agree": 11, "disagree": 2, "too_close_to_tell": 2}}, "HSE06-D3(BJ) against r²SCAN+rVV10": {"on_each_member's_sign": {"agree": 6, "disagree": 0}, "on_each_pair's_order": {"agree": 13, "disagree": 0, "too_close_to_tell": 2}, "mean_difference": 0.14, "mean_absolute_difference_as_percent_of_the_mean_size": 8.0, "mean_absolute_difference_in_changes_between_members_as_percent_of_their_mean_size": 9.4}, "rev-vdW-DF2 against r²SCAN+rVV10": {"on_each_member's_sign": {"agree": 6, "disagree": 0}, "on_each_pair's_order": {"agree": 13, "disagree": 0, "too_close_to_tell": 2}, "mean_difference": -0.0967, "mean_absolute_difference_as_percent_of_the_mean_size": 5.5, "mean_absolute_difference_in_changes_between_members_as_percent_of_their_mean_size": 10.8}, "CCSD(T) on a cluster against r²SCAN+rVV10": {"on_each_member's_sign": {"agree": 6, "disagree": 0}, "on_each_pair's_order": {"agree": 11, "disagree": 0, "too_close_to_tell": 4}, "mean_difference": 0.273, "mean_absolute_difference_as_percent_of_the_mean_size": 15.6, "mean_absolute_difference_in_changes_between_members_as_percent_of_their_mean_size": 43.2}, "RPBE against r²SCAN+rVV10": {"on_each_member's_sign": {"agree": 6, "disagree": 0}, "on_each_pair's_order": {"agree": 13, "disagree": 0, "too_close_to_tell": 2}, "mean_difference": 0.21, "mean_absolute_difference_as_percent_of_the_mean_size": 12.0, "mean_absolute_difference_in_changes_between_members_as_percent_of_their_mean_size": 33.1}, "ωB97M-V on a cluster against r²SCAN+rVV10": {"on_each_member's_sign": {"agree": 6, "disagree": 0}, "on_each_pair's_order": {"agree": 11, "disagree": 1, "too_close_to_tell": 3}, "mean_difference": 0.163, "mean_absolute_difference_as_percent_of_the_mean_size": 9.4, "mean_absolute_difference_in_changes_between_members_as_percent_of_their_mean_size": 48.2}}}, {"quantity": "the saddle's energy from the gas, in eV", "methods_and_checks": [{"for": ["(CH₃)", "(NH₂)", "(OCH₃)", "Cl", "F", "H"], "about": "Plane-wave PAW DFT on slabs in VASP 6.6.1, with no zero-point terms. A learned potential proposed the structures, r²SCAN+rVV10 converged them, and any other method is a single point on those. Where 17 saddles from the same search were set against experiments, mostly for small molecules on silicon and metals, r²SCAN+rVV10's energy from the gas was off by 0.38 eV on average (70% of their mean size), and too low in 16. Against seven measured activation energies of eliminations from silanes, halodisilanes and germanes in the gas, r²SCAN+rVV10 with zero-point terms was off by 0.18 eV on average (8%), and missed our mark on the changes between like reactions (0.28 eV off, or about 100% of their mean size). On those molecules ωB97M-V (7%) and CCSD(T) (5%) met our marks. The highest step of one atom's removal didn't predict the measured activation energies of eight whole etches of Si and SiO₂, and missed our mark. Three of those, all by halogens or their atoms, had a stage for which no path to a stable product was found, and the other five were off by 0.8 eV on average (about 80%). These checks, and any counts of repeated searches, are from calculations in our DFT code, another code. The quickest 26 of 28 steps that were searched afresh in both codes had the same sort of outcome, though in one a search found only a part of the path. Their r²SCAN+rVV10 barriers and other energies differed by a mean 0.018 eV (under 2%), and by at most 0.05 eV but for two reaction energies (0.13 and 0.28 eV), whose searches probably found different products. The other 2 weren't compared. RPBE has no dispersion term, so can put a state that dispersion binds, as it does a large adsorbed molecule, far too high. The methods' agreement is therefore also counted without it. A value “on a cluster” is a hybrid's on the slab, corrected to the named method on a cluster that is cut from it, and so isn't independent of that hybrid's."}, {"for": ["Br"], "about": "Plane-wave PAW DFT on slabs in VASP 6.6.1, with no zero-point terms. A learned potential proposed the structures, r²SCAN+rVV10 converged them, and any other method is a single point on those. Where 17 saddles from the same search were set against experiments, mostly for small molecules on silicon and metals, r²SCAN+rVV10's energy from the gas was off by 0.38 eV on average (70% of their mean size), and too low in 16. Against seven measured activation energies of eliminations from silanes, halodisilanes and germanes in the gas, r²SCAN+rVV10 with zero-point terms was off by 0.18 eV on average (8%), and missed our mark on the changes between like reactions (0.28 eV off, or about 100% of their mean size). On those molecules ωB97M-V (7%) and CCSD(T) (5%) met our marks. The highest step of one atom's removal didn't predict the measured activation energies of eight whole etches of Si and SiO₂, and missed our mark. Three of those, all by halogens or their atoms, had a stage for which no path to a stable product was found, and the other five were off by 0.8 eV on average (about 80%). These checks, and any counts of repeated searches, are from calculations in our DFT code, another code. The quickest 26 of 28 steps that were searched afresh in both codes had the same sort of outcome, though in one a search found only a part of the path. Their r²SCAN+rVV10 barriers and other energies differed by a mean 0.018 eV (under 2%), and by at most 0.05 eV but for two reaction energies (0.13 and 0.28 eV), whose searches probably found different products. The other 2 weren't compared. RPBE has no dispersion term, so can put a state that dispersion binds, as it does a large adsorbed molecule, far too high. The methods' agreement is therefore also counted without it."}], "members": [{"member": "(CH₃)", "r²SCAN+rVV10": 1.63, "CCSD(T) on a cluster": 1.89, "HSE06-D3(BJ)": 1.74, "rev-vdW-DF2": 1.53, "RPBE": 2.07, "ωB97M-V on a cluster": 1.75}, {"member": "(NH₂)", "r²SCAN+rVV10": 1.23, "CCSD(T) on a cluster": 1.5, "HSE06-D3(BJ)": 1.34, "rev-vdW-DF2": 1.15, "RPBE": 1.68, "ωB97M-V on a cluster": 1.38}, {"member": "(OCH₃)", "r²SCAN+rVV10": 1.32, "CCSD(T) on a cluster": 1.65, "HSE06-D3(BJ)": 1.45, "rev-vdW-DF2": 1.23, "RPBE": 1.8, "ωB97M-V on a cluster": 1.53}, {"member": "Br", "note": "No path was found."}, {"member": "Cl", "r²SCAN+rVV10": 1.82, "CCSD(T) on a cluster": 2.11, "HSE06-D3(BJ)": 1.92, "rev-vdW-DF2": 1.7, "RPBE": 2.25, "ωB97M-V on a cluster": 1.99}, {"member": "F", "r²SCAN+rVV10": 1.46, "CCSD(T) on a cluster": 1.84, "HSE06-D3(BJ)": 1.6, "rev-vdW-DF2": 1.37, "RPBE": 1.84, "ωB97M-V on a cluster": 1.73}, {"member": "H", "r²SCAN+rVV10": 1.65, "CCSD(T) on a cluster": 1.96, "HSE06-D3(BJ)": 1.74, "rev-vdW-DF2": 1.52, "RPBE": 1.93, "ωB97M-V on a cluster": 1.85}], "agreement": {"margin": 0.03, "all methods but CCSD(T) on a cluster and RPBE and ωB97M-V on a cluster": {"on_each_member's_sign": {"agree": 6, "disagree": 0}, "on_each_pair's_order": {"agree": 14, "disagree": 0, "too_close_to_tell": 1}}, "all methods": {"on_each_member's_sign": {"agree": 6, "disagree": 0}, "on_each_pair's_order": {"agree": 13, "disagree": 1, "too_close_to_tell": 1}}, "HSE06-D3(BJ) against r²SCAN+rVV10": {"on_each_member's_sign": {"agree": 6, "disagree": 0}, "on_each_pair's_order": {"agree": 14, "disagree": 0, "too_close_to_tell": 1}, "mean_difference": 0.113, "mean_absolute_difference_as_percent_of_the_mean_size": 7.5, "mean_absolute_difference_in_changes_between_members_as_percent_of_their_mean_size": 8.3}, "rev-vdW-DF2 against r²SCAN+rVV10": {"on_each_member's_sign": {"agree": 6, "disagree": 0}, "on_each_pair's_order": {"agree": 14, "disagree": 0, "too_close_to_tell": 1}, "mean_difference": -0.102, "mean_absolute_difference_as_percent_of_the_mean_size": 6.7, "mean_absolute_difference_in_changes_between_members_as_percent_of_their_mean_size": 8.5}, "CCSD(T) on a cluster against r²SCAN+rVV10": {"on_each_member's_sign": {"agree": 6, "disagree": 0}, "on_each_pair's_order": {"agree": 14, "disagree": 0, "too_close_to_tell": 1}, "mean_difference": 0.307, "mean_absolute_difference_as_percent_of_the_mean_size": 20.2, "mean_absolute_difference_in_changes_between_members_as_percent_of_their_mean_size": 19.5}, "RPBE against r²SCAN+rVV10": {"on_each_member's_sign": {"agree": 6, "disagree": 0}, "on_each_pair's_order": {"agree": 14, "disagree": 0, "too_close_to_tell": 1}, "mean_difference": 0.41, "mean_absolute_difference_as_percent_of_the_mean_size": 27.0, "mean_absolute_difference_in_changes_between_members_as_percent_of_their_mean_size": 29.7}, "ωB97M-V on a cluster against r²SCAN+rVV10": {"on_each_member's_sign": {"agree": 6, "disagree": 0}, "on_each_pair's_order": {"agree": 13, "disagree": 0, "too_close_to_tell": 2}, "mean_difference": 0.187, "mean_absolute_difference_as_percent_of_the_mean_size": 12.3, "mean_absolute_difference_in_changes_between_members_as_percent_of_their_mean_size": 23.4}}}, {"quantity": "the adsorption energy, in eV", "methods_and_checks": [{"for": ["(CH₃)", "(NH₂)", "(OCH₃)", "Cl", "F", "H"], "about": "Plane-wave PAW DFT on slabs in VASP 6.6.1, with no zero-point terms. A learned potential proposed the structures, r²SCAN+rVV10 converged them, and any other method is a single point on those. Where 17 saddles from the same search were set against experiments, mostly for small molecules on silicon and metals, r²SCAN+rVV10's energy from the gas was off by 0.38 eV on average (70% of their mean size), and too low in 16. Against seven measured activation energies of eliminations from silanes, halodisilanes and germanes in the gas, r²SCAN+rVV10 with zero-point terms was off by 0.18 eV on average (8%), and missed our mark on the changes between like reactions (0.28 eV off, or about 100% of their mean size). On those molecules ωB97M-V (7%) and CCSD(T) (5%) met our marks. The highest step of one atom's removal didn't predict the measured activation energies of eight whole etches of Si and SiO₂, and missed our mark. Three of those, all by halogens or their atoms, had a stage for which no path to a stable product was found, and the other five were off by 0.8 eV on average (about 80%). These checks, and any counts of repeated searches, are from calculations in our DFT code, another code. The quickest 26 of 28 steps that were searched afresh in both codes had the same sort of outcome, though in one a search found only a part of the path. Their r²SCAN+rVV10 barriers and other energies differed by a mean 0.018 eV (under 2%), and by at most 0.05 eV but for two reaction energies (0.13 and 0.28 eV), whose searches probably found different products. The other 2 weren't compared. RPBE has no dispersion term, so can put a state that dispersion binds, as it does a large adsorbed molecule, far too high. The methods' agreement is therefore also counted without it. A value “on a cluster” is a hybrid's on the slab, corrected to the named method on a cluster that is cut from it, and so isn't independent of that hybrid's."}, {"for": ["Br"], "about": "Plane-wave PAW DFT on slabs in VASP 6.6.1, with no zero-point terms. A learned potential proposed the structures, r²SCAN+rVV10 converged them, and any other method is a single point on those. Where 17 saddles from the same search were set against experiments, mostly for small molecules on silicon and metals, r²SCAN+rVV10's energy from the gas was off by 0.38 eV on average (70% of their mean size), and too low in 16. Against seven measured activation energies of eliminations from silanes, halodisilanes and germanes in the gas, r²SCAN+rVV10 with zero-point terms was off by 0.18 eV on average (8%), and missed our mark on the changes between like reactions (0.28 eV off, or about 100% of their mean size). On those molecules ωB97M-V (7%) and CCSD(T) (5%) met our marks. The highest step of one atom's removal didn't predict the measured activation energies of eight whole etches of Si and SiO₂, and missed our mark. Three of those, all by halogens or their atoms, had a stage for which no path to a stable product was found, and the other five were off by 0.8 eV on average (about 80%). These checks, and any counts of repeated searches, are from calculations in our DFT code, another code. The quickest 26 of 28 steps that were searched afresh in both codes had the same sort of outcome, though in one a search found only a part of the path. Their r²SCAN+rVV10 barriers and other energies differed by a mean 0.018 eV (under 2%), and by at most 0.05 eV but for two reaction energies (0.13 and 0.28 eV), whose searches probably found different products. The other 2 weren't compared. RPBE has no dispersion term, so can put a state that dispersion binds, as it does a large adsorbed molecule, far too high. The methods' agreement is therefore also counted without it."}], "members": [{"member": "(CH₃)", "r²SCAN+rVV10": -0.16, "CCSD(T) on a cluster": -0.15, "HSE06-D3(BJ)": -0.2, "rev-vdW-DF2": -0.18, "RPBE": 0.03, "ωB97M-V on a cluster": -0.15}, {"member": "(NH₂)", "r²SCAN+rVV10": -0.42, "CCSD(T) on a cluster": -0.31, "HSE06-D3(BJ)": -0.43, "rev-vdW-DF2": -0.42, "RPBE": -0.16, "ωB97M-V on a cluster": -0.32}, {"member": "(OCH₃)", "r²SCAN+rVV10": -0.24, "CCSD(T) on a cluster": -0.19, "HSE06-D3(BJ)": -0.25, "rev-vdW-DF2": -0.23, "RPBE": 0.12, "ωB97M-V on a cluster": -0.2}, {"member": "Br", "r²SCAN+rVV10": -0.2, "HSE06-D3(BJ)": -0.24, "rev-vdW-DF2": -0.22, "RPBE": -0.01}, {"member": "Cl", "r²SCAN+rVV10": -0.2, "CCSD(T) on a cluster": -0.18, "HSE06-D3(BJ)": -0.22, "rev-vdW-DF2": -0.2, "RPBE": 0.01, "ωB97M-V on a cluster": -0.19}, {"member": "F", "r²SCAN+rVV10": -0.22, "CCSD(T) on a cluster": -0.21, "HSE06-D3(BJ)": -0.24, "rev-vdW-DF2": -0.22, "RPBE": -0.01, "ωB97M-V on a cluster": -0.22}, {"member": "H", "r²SCAN+rVV10": -0.14, "CCSD(T) on a cluster": -0.13, "HSE06-D3(BJ)": -0.17, "rev-vdW-DF2": -0.15, "RPBE": 0.04, "ωB97M-V on a cluster": -0.14}], "agreement": {"margin": 0.03, "all methods but CCSD(T) on a cluster and RPBE and ωB97M-V on a cluster": {"on_each_member's_sign": {"agree": 7, "disagree": 0}, "on_each_pair's_order": {"agree": 13, "disagree": 0, "too_close_to_tell": 8}}, "all methods": {"on_each_member's_sign": {"agree": 1, "disagree": 2, "too_close_to_tell": 4}, "on_each_pair's_order": {"agree": 10, "disagree": 4, "too_close_to_tell": 7}}, "HSE06-D3(BJ) against r²SCAN+rVV10": {"on_each_member's_sign": {"agree": 7, "disagree": 0}, "on_each_pair's_order": {"agree": 13, "disagree": 0, "too_close_to_tell": 8}, "mean_difference": -0.0243, "mean_absolute_difference_as_percent_of_the_mean_size": 10.8, "mean_absolute_difference_in_changes_between_members_as_percent_of_their_mean_size": 15.7}, "rev-vdW-DF2 against r²SCAN+rVV10": {"on_each_member's_sign": {"agree": 7, "disagree": 0}, "on_each_pair's_order": {"agree": 13, "disagree": 0, "too_close_to_tell": 8}, "mean_difference": -0.00571, "mean_absolute_difference_as_percent_of_the_mean_size": 3.8, "mean_absolute_difference_in_changes_between_members_as_percent_of_their_mean_size": 13.7}, "RPBE against r²SCAN+rVV10": {"on_each_member's_sign": {"agree": 1, "disagree": 2, "too_close_to_tell": 4}, "on_each_pair's_order": {"agree": 10, "disagree": 4, "too_close_to_tell": 7}, "mean_difference": 0.229, "mean_absolute_difference_as_percent_of_the_mean_size": 101.3, "mean_absolute_difference_in_changes_between_members_as_percent_of_their_mean_size": 68.6}, "CCSD(T) on a cluster against r²SCAN+rVV10": {"on_each_member's_sign": {"agree": 6, "disagree": 0}, "on_each_pair's_order": {"agree": 10, "disagree": 0, "too_close_to_tell": 5}, "mean_difference": 0.035, "mean_absolute_difference_as_percent_of_the_mean_size": 15.2, "mean_absolute_difference_in_changes_between_members_as_percent_of_their_mean_size": 38.0}, "ωB97M-V on a cluster against r²SCAN+rVV10": {"on_each_member's_sign": {"agree": 6, "disagree": 0}, "on_each_pair's_order": {"agree": 11, "disagree": 0, "too_close_to_tell": 4}, "mean_difference": 0.0267, "mean_absolute_difference_as_percent_of_the_mean_size": 11.6, "mean_absolute_difference_in_changes_between_members_as_percent_of_their_mean_size": 37.3}}}, {"quantity": "the reaction energy, in eV", "methods_and_checks": [{"for": ["(CH₃)", "(NH₂)", "(OCH₃)", "Cl", "F", "H"], "about": "Plane-wave PAW DFT on slabs in VASP 6.6.1, with no zero-point terms. A learned potential proposed the structures, r²SCAN+rVV10 converged them, and any other method is a single point on those. Where 17 saddles from the same search were set against experiments, mostly for small molecules on silicon and metals, r²SCAN+rVV10's energy from the gas was off by 0.38 eV on average (70% of their mean size), and too low in 16. Against seven measured activation energies of eliminations from silanes, halodisilanes and germanes in the gas, r²SCAN+rVV10 with zero-point terms was off by 0.18 eV on average (8%), and missed our mark on the changes between like reactions (0.28 eV off, or about 100% of their mean size). On those molecules ωB97M-V (7%) and CCSD(T) (5%) met our marks. The highest step of one atom's removal didn't predict the measured activation energies of eight whole etches of Si and SiO₂, and missed our mark. Three of those, all by halogens or their atoms, had a stage for which no path to a stable product was found, and the other five were off by 0.8 eV on average (about 80%). These checks, and any counts of repeated searches, are from calculations in our DFT code, another code. The quickest 26 of 28 steps that were searched afresh in both codes had the same sort of outcome, though in one a search found only a part of the path. Their r²SCAN+rVV10 barriers and other energies differed by a mean 0.018 eV (under 2%), and by at most 0.05 eV but for two reaction energies (0.13 and 0.28 eV), whose searches probably found different products. The other 2 weren't compared. RPBE has no dispersion term, so can put a state that dispersion binds, as it does a large adsorbed molecule, far too high. The methods' agreement is therefore also counted without it. A value “on a cluster” is a hybrid's on the slab, corrected to the named method on a cluster that is cut from it, and so isn't independent of that hybrid's."}, {"for": ["Br"], "about": "Plane-wave PAW DFT on slabs in VASP 6.6.1, with no zero-point terms. A learned potential proposed the structures, r²SCAN+rVV10 converged them, and any other method is a single point on those. Where 17 saddles from the same search were set against experiments, mostly for small molecules on silicon and metals, r²SCAN+rVV10's energy from the gas was off by 0.38 eV on average (70% of their mean size), and too low in 16. Against seven measured activation energies of eliminations from silanes, halodisilanes and germanes in the gas, r²SCAN+rVV10 with zero-point terms was off by 0.18 eV on average (8%), and missed our mark on the changes between like reactions (0.28 eV off, or about 100% of their mean size). On those molecules ωB97M-V (7%) and CCSD(T) (5%) met our marks. The highest step of one atom's removal didn't predict the measured activation energies of eight whole etches of Si and SiO₂, and missed our mark. Three of those, all by halogens or their atoms, had a stage for which no path to a stable product was found, and the other five were off by 0.8 eV on average (about 80%). These checks, and any counts of repeated searches, are from calculations in our DFT code, another code. The quickest 26 of 28 steps that were searched afresh in both codes had the same sort of outcome, though in one a search found only a part of the path. Their r²SCAN+rVV10 barriers and other energies differed by a mean 0.018 eV (under 2%), and by at most 0.05 eV but for two reaction energies (0.13 and 0.28 eV), whose searches probably found different products. The other 2 weren't compared. RPBE has no dispersion term, so can put a state that dispersion binds, as it does a large adsorbed molecule, far too high. The methods' agreement is therefore also counted without it."}], "members": [{"member": "(CH₃)", "note": "It's to the lowest product found, which is at another bond or site than the path. The path's own is +1.23 eV in r²SCAN+rVV10.", "r²SCAN+rVV10": 0.82, "HSE06-D3(BJ)": 0.81, "rev-vdW-DF2": 0.81, "RPBE": 1.5}, {"member": "(NH₂)", "note": "It's to the lowest product found. The path's own is +0.77 eV in r²SCAN+rVV10.", "r²SCAN+rVV10": 0.49, "HSE06-D3(BJ)": 0.48, "rev-vdW-DF2": 0.5, "RPBE": 1.2}, {"member": "(OCH₃)", "r²SCAN+rVV10": 0.24, "CCSD(T) on a cluster": 0.28, "HSE06-D3(BJ)": 0.26, "rev-vdW-DF2": 0.27, "RPBE": 1.06, "ωB97M-V on a cluster": 0.15}, {"member": "Br", "r²SCAN+rVV10": 1.05, "HSE06-D3(BJ)": 1.02, "rev-vdW-DF2": 0.99, "RPBE": 1.64}, {"member": "Cl", "r²SCAN+rVV10": 0.86, "CCSD(T) on a cluster": 0.89, "HSE06-D3(BJ)": 0.83, "rev-vdW-DF2": 0.83, "RPBE": 1.52, "ωB97M-V on a cluster": 0.76}, {"member": "F", "r²SCAN+rVV10": 0.07, "CCSD(T) on a cluster": 0.13, "HSE06-D3(BJ)": 0.1, "rev-vdW-DF2": 0.12, "RPBE": 0.8, "ωB97M-V on a cluster": 0.0}, {"member": "H", "r²SCAN+rVV10": 0.13, "CCSD(T) on a cluster": 0.13, "HSE06-D3(BJ)": 0.11, "rev-vdW-DF2": 0.13, "RPBE": 0.71, "ωB97M-V on a cluster": 0.0}], "agreement": {"margin": 0.03, "all methods but RPBE and CCSD(T) on a cluster and ωB97M-V on a cluster": {"on_each_member's_sign": {"agree": 7, "disagree": 0}, "on_each_pair's_order": {"agree": 19, "disagree": 0, "too_close_to_tell": 2}}, "all methods": {"on_each_member's_sign": {"agree": 5, "disagree": 0, "too_close_to_tell": 2}, "on_each_pair's_order": {"agree": 19, "disagree": 1, "too_close_to_tell": 1}}, "HSE06-D3(BJ) against r²SCAN+rVV10": {"on_each_member's_sign": {"agree": 7, "disagree": 0}, "on_each_pair's_order": {"agree": 19, "disagree": 0, "too_close_to_tell": 2}, "mean_difference": -0.00714, "mean_absolute_difference_as_percent_of_the_mean_size": 4.1, "mean_absolute_difference_in_changes_between_members_as_percent_of_their_mean_size": 5.8}, "rev-vdW-DF2 against r²SCAN+rVV10": {"on_each_member's_sign": {"agree": 7, "disagree": 0}, "on_each_pair's_order": {"agree": 19, "disagree": 0, "too_close_to_tell": 2}, "mean_difference": -0.00143, "mean_absolute_difference_as_percent_of_the_mean_size": 5.2, "mean_absolute_difference_in_changes_between_members_as_percent_of_their_mean_size": 9.4}, "RPBE against r²SCAN+rVV10": {"on_each_member's_sign": {"agree": 7, "disagree": 0}, "on_each_pair's_order": {"agree": 19, "disagree": 1, "too_close_to_tell": 1}, "mean_difference": 0.681, "mean_absolute_difference_as_percent_of_the_mean_size": 130.3, "mean_absolute_difference_in_changes_between_members_as_percent_of_their_mean_size": 21.1}, "CCSD(T) on a cluster against r²SCAN+rVV10": {"on_each_member's_sign": {"agree": 4, "disagree": 0}, "on_each_pair's_order": {"agree": 5, "disagree": 0, "too_close_to_tell": 1}, "mean_difference": 0.0325, "mean_absolute_difference_as_percent_of_the_mean_size": 10.0, "mean_absolute_difference_in_changes_between_members_as_percent_of_their_mean_size": 7.7}, "ωB97M-V on a cluster against r²SCAN+rVV10": {"on_each_member's_sign": {"agree": 2, "disagree": 0, "too_close_to_tell": 2}, "on_each_pair's_order": {"agree": 5, "disagree": 0, "too_close_to_tell": 1}, "mean_difference": -0.0975, "mean_absolute_difference_as_percent_of_the_mean_size": 30.0, "mean_absolute_difference_in_changes_between_members_as_percent_of_their_mean_size": 7.7}}}]}